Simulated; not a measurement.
{"compound": "W(C3H6N2)(CO)5", "formula": "C8H6N2O5W", "g_per_mol": 394.0, "ligands_with_charges_guessed_from_their_bond_lengths": {"C3H6N2": "[C-]1=[NH+]CCN1, bound by 1 C", "CO": "[C-]#[O+], bound by 1 C"}, "crystal": "The start is a measured structure (at 153 K, Ekkehardt Hahn et al., 2005, doi:10.1039/b510996e; COD 7100554). As it's used here, it's in P-1 and is made of molecules, with 2 C8H6N2O5W in a primitive cell.", "method": "Plane-wave PAW DFT in VASP 6.6.1, at 520 eV, without spin–orbit coupling. rev-vdW-DF2 relaxed the crystal, with its cell and in its starting symmetry unless a mode at Γ proved clearly unstable, and the free molecule. r²SCAN-D4, r²SCAN+rVV10 and, in all but the dearest crystals, PBE0-D4 are single points on those structures. The compound is taken to stay this crystal and to evaporate whole: melting, other crystal forms, the loss of a ligand and decomposition weren't calculated, so a value doesn't show that it can be sublimed. Each molecule is in a cube that keeps it over 9 Å from its images, with a dipole correction. The crystal's k-mesh is 3×2×2 for its energies, in a primitive cell of 6.6×8.6×10.1 Å. PBE0's exact exchange is cut off at 7 Å in both phases. No larger or smaller molecule was tried in the vapour. Every method shares rev-vdW-DF2's harmonic vibrations. The crystal has no thermal expansion or disorder, which overstates the entropy of sublimation and the pressure. The gas is ideal, with one conformer and any mirror image. Above its melting point the real pressure is the liquid's, which is lower. The vibrations come from finite differences, of 0.007 Å in the gas and 0.015 Å in the crystal, in a cell of 132 atoms at one k-point, with Phonopy and no dipole–dipole correction. Imaginary modes count as real, and none as under 8 cm⁻¹. By our own approximation, each group that can turn has a weak further spring, so that its entropy tends to a free rotor's and doesn't grow without limit.", "known_errors": ["In a check against measurements, rev-vdW-DF2 met our marks for enthalpies and temperatures, but missed our mark for changes between like compounds. They're mostly halides, carbonyls, cyclopentadienyls and β-diketonates, with no amide or alkoxide. Some vibrations, single points and gases' shapes were redone after its first scores.", "On 69 measured crystals the enthalpy's mean error was 13% in rev-vdW-DF2, 13% in r²SCAN-D4, 19% in r²SCAN+rVV10 and 11% in PBE0-D4, with biases of +8%, +3%, +17% and +3%. Part of that is the measurements', as two of one compound differ by 13% on average, in the 39 that have several. In rev-vdW-DF2 the change between 92 like pairs was off by 14 kJ/mol (81% of its mean size), with the right sign in 40 of the 53 changes of 10 kJ/mol or more.", "On 29, the kelvins at which a measured pressure is reached were off by 8%, 12%, 8% and 12%, in that order of methods, and the pressures by a mean 1.0, 1.6, 1.0 and 1.7 powers of ten. For the 16 metal-organics, hypothetical packings included, log10 of the calculated pressure over the measured one averaged +1.2, +1.9, +0.1 and +2.4, and 9 M(acac)3's entropies of sublimation were 12 to 20% too high, which r²SCAN+rVV10's high enthalpies offset.", "Hypothetical packings were off by 24% in 25 enthalpies and 15% in 6 temperatures, in rev-vdW-DF2. The worst temperature, ZrBr4's, was off by -44%.", "A second DFT program, our DFT code, repeated 44 early crystals' static energies on the same structures. It differed by a mean 1.5% in r²SCAN+rVV10, but was always lower in rev-vdW-DF2: by 4 to 7% for compounds with carbon, and by up to 18% for halides.", "In small crystals, 680 eV (six tested) or finer grids (five) moved the static energies by 0.6% at most. Another 3 Å on the least vacuum and the mesh's least repeat (eleven) moved them by up to 0.3%, or 2% in SbI3. A larger cell for the vibrations moved six crystals' entropies by up to 1.6%, and their lowest optical modes by up to 7%, but in 39 whose first cell had forces of over 0.04 eV/Å it moved the entropy by up to 6%, and in 17 of those a low mode by 10 to 58%. ", "For a random 30 early molecules of over 35 atoms, a longer search of the gas's shapes, from another seed, gained at most 0.6 kJ/mol (0.3% of the static energy). "], "spin": {"net_unpaired_electrons": "0", "about": "No other spin of the crystal's own molecule was calculated."}, "sublimation": [{"change": "W(C3H6N2)(CO)5, crystal → W(C3H6N2)(CO)5, gas", "static_energy_kJ_per_mol": {"rev-vdW-DF2": 120.6, "r²SCAN-D4": 119.6, "r²SCAN+rVV10": 131.8, "PBE0-D4": 119.2, "range": "12.6 kJ/mol, 10% of their mean size"}, "enthalpy_at_298_K_kJ_per_mol": {"rev-vdW-DF2": 114.6, "r²SCAN-D4": 113.5, "r²SCAN+rVV10": 125.8, "PBE0-D4": 113.1, "range": "12.7 kJ/mol, 11% of their mean size"}, "entropy_at_298_K_and_1_bar_J_per_mol_K": 237, "zero_point_change_kJ_per_mol": -4.2}], "vapour_pressure_over_the_crystal": {"°C": [25, 75, 125, 175], "log10_Pa": {"r²SCAN-D4": [-2.5, 0.3, 2.5, 4.1], "r²SCAN+rVV10": [-4.6, -1.5, 0.9], "PBE0-D4": [-2.4, 0.4, 2.5, 4.1]}, "K_at_which_it_is_133_Pa_(1_Torr)": {"rev-vdW-DF2": 393, "r²SCAN-D4": 389, "r²SCAN+rVV10": 432, "PBE0-D4": 388, "range": "44 K, 11% of their mean size"}}, "parts_of_the_first_static_energy_kJ_per_mol": {"parting_the_rigid_molecules_in_rev-vdW-DF2": 126.6, "their_relaxing_in_the_gas_in_rev-vdW-DF2": -6.0, "the_D4_term_of_r²SCAN-D4": 55.9, "the_D4_term_of_PBE0-D4": 100.4}, "in_rev-vdW-DF2": {"mean_bonds_Å": {"measured": {"W–C": 2.059}, "relaxed_crystal": {"W–C": 2.069}, "gas": {"W–C": 2.068}}, "crystal": {"density_g_per_cm3": 2.427, "short_contacts_between_molecules_Å": {"O···H": 2.08, "O···N": 3.05, "O···C": 3.19, "W···O": 4.12}, "lowest_optical_modes_at_Γ_cm-1": "27 29 33 41 44 54 56 60 62 66 67 76", "space_group": "P-1", "hall_symbol": "-P 1", "cell_Å_and_degrees": [6.646, 8.62, 10.099, 94.071, 106.77, 100.842], "fractional_sites": "W 0.1268 0.6771 0.7871; O 0.4159 0.6135 0.0844; O 0.4654 0.5953 0.6382; O 0.3888 0.0368 0.8441; O 0.7897 0.7860 0.9266; O 0.8265 0.7582 0.5015; N 0.7569 0.3584 0.6608; N 0.0528 0.2951 0.7738; C 0.3099 0.6347 0.9761; C 0.3409 0.6220 0.6933; C 0.2912 0.9047 0.8258; C 0.9098 0.7404 0.8772; C 0.9359 0.7237 0.6032; C 0.9617 0.4184 0.7377; C 0.6968 0.1834 0.6366; C 0.9049 0.1382 0.7241; H 0.6493 0.4276 0.6279; H 0.2109 0.3074 0.8278; H 0.6553 0.1404 0.5243; H 0.5577 0.1391 0.6722; H 0.8819 0.0775 0.8128; H 0.9687 0.0624 0.6613"}, "gas": {"W(C3H6N2)(CO)5": {"search": "The learned potential OrbMol-v2 relaxed 32 shaken starts, with any groups turned, and no other isomer tried. DFT relaxed the shape that it has in the crystal's start, and the potential's lowest. They ended within 0.3 kJ/mol.", "ligand_atoms_at_bonding_distance": "W has 6 C", "dipole_D": 8.63, "symmetry_within_0.3_Å": {"symmetry_number": 2, "is_chiral": true}, "lowest_modes_cm-1": "9 37 42 46 60 62 64 74 75 76 160 162", "structure_Å": "W 0.197 -0.242 0.311; O -2.696 -1.127 1.373; O 0.180 -2.729 -1.714; O 1.621 -1.996 2.565; O 0.150 2.323 2.236; O 3.040 0.703 -0.828; N -0.425 2.203 -1.678; N -1.883 0.638 -1.974; C -1.640 -0.806 0.997; C 0.194 -1.829 -0.975; C 1.101 -1.355 1.741; C 0.166 1.386 1.544; C 2.011 0.350 -0.411; C -0.792 0.975 -1.254; C -1.176 2.666 -2.855; C -2.400 1.737 -2.804; H 0.463 2.606 -1.404; H -2.443 -0.169 -1.728; H -0.585 2.515 -3.775; H -1.443 3.728 -2.774; H -3.262 2.221 -2.312; H -2.710 1.384 -3.797"}}}, "doubts": ["Some of these results are doubtful; see the notes after them."], "notes_on_the_results": {"doubts": ["Free W(C3H6N2)(CO)5 has 1 mode under 15 cm⁻¹ in size. Unless it's only a group's turning, such a mode swings too far in the harmonic model, and each may overstate the pressure two to four times."]}, "run_times": ["r²SCAN single point on a molecule, to choose its spin, in VASP (22 atoms): 55 s on 16 vCPUs (AMD EPYC).", "rev-vdW-DF2 relaxation of a crystal and its cell in VASP (44 atoms): 764 s on 16 vCPUs (AMD EPYC).", "rev-vdW-DF2 force constants of a crystal by finite differences in VASP, 2 runs (132 atoms): 4,746 to 4,787 s each on 16 vCPUs (AMD EPYC, Intel Xeon).", "phonons and free energies from the force constants, in Phonopy (44 atoms): 4 s on 4 vCPUs (AMD EPYC).", "single points on a crystal, up to r²SCAN+rVV10, in VASP (44 atoms): 287 s on 16 vCPUs (Intel Xeon).", "single points on a crystal, up to PBE0, in VASP (44 atoms): 2,586 s on 16 vCPUs (AMD EPYC).", "rev-vdW-DF2 single point on a molecule in its crystal's shape, in VASP (22 atoms): 249 s on 16 vCPUs (AMD EPYC).", "a search of a molecule's shapes, with the learned potential OrbMol-v2 (22 atoms): 67 s on 8 vCPUs (AMD EPYC).", "rev-vdW-DF2 relaxation of a molecule in VASP, 2 runs (22 atoms): 1,124 to 1,319 s each on 16 vCPUs (AMD EPYC).", "rev-vdW-DF2 force constants of a molecule by finite differences in VASP, 2 runs (22 atoms): 1,662 to 2,359 s each on 16 vCPUs (AMD EPYC).", "single points on a molecule, up to r²SCAN+rVV10, in VASP (22 atoms): 346 s on 16 vCPUs (AMD EPYC).", "single points on a molecule, up to PBE0, in VASP (22 atoms): 175 s on 16 vCPUs (AMD EPYC)."]}